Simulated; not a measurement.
{"formula": "Ca2(OH)2IBr", "space_group": "Cm", "property": "orbital make-up of the electronic states", "method": {"name": "r²SCAN, with Löwdin's projections of the states", "program": "our DFT code", "known_error": "In our tests on 61 crystals, our DFT code and VASP agreed within 0.05 eV on a centre and 1 point on a share nine times in ten, but another choice of orbitals often changes a share by 10 to 60% of itself, and typically moves a centre by 0.1 eV, or by 0.3 for an early metal's d and 0.7 for a metal's p."}, "notes": ["Our DFT code projects the states on free atoms' orbitals, made orthogonal by Löwdin's method, and our own script averages over energy, so counts and shares are approximate.", "A shell's centre is the mean energy of the middle 80% of its filled states, over all its element's atoms, and its marks are the means around their 10% and 90% points. Its count includes its share of the bonds, so a formally empty shell has one too.", "What a shell has below the lowest energy that is counted, as in the 2s bands of N, O and F, is left out, so its count can be short.", "Energies are from the valence-band top, and states are counted down to −12 eV. A shell may have gaps between its marks, so its centre is a mean and needn't be a level. Weight in a distant band can pull a mark far out, and the centre too.", "The shares of the highest filled and the lowest empty state are means over any states that are degenerate with them. Those within 0.3 eV can differ, since a flatter band nearby can outweigh that state.", "The empty d shell of Ca is projected on for the shares, and not for the counts.", "The d shell of Ca is wide enough to take in part of the neighbours' states, so its weight in the filled states can be too high.", "These states are calculated without spin–orbit coupling, which would split Br 4p and I 5p.", "The remaining notes are on the crystal's structure and ground state.", "The gap in r²SCAN is typically 20 to 30% too narrow, by our tests.", "With spin–orbit coupling a gap in r²SCAN is usually too narrow, so it needn't be nearer the real one than the gap without."], "caution": "Some of these results are doubtful; see the notes after them.", "structure": {"cell": {"a": 12.087, "b": 4.051, "c": 6.929, "beta": 108.93}, "sites": [["Ca", "2a", 0, 0, 0], ["Ca", "2a", 0.441, 0, 0.5583], ["O", "2a", 0.5535, 0, 0.8974], ["O", "2a", 0.8806, 0, 0.657], ["H", "2a", 0.6372, 0, 0.9256], ["H", "2a", 0.7972, 0, 0.6321], ["I", "2a", 0.309, 0, 0.081], ["Br", "2a", 0.1039, 0, 0.4568]], "relaxed_in": "r²SCAN", "starting_structure": "a calculated one from the Open Quantum Materials Database"}, "values": {"filled_shells": {"O 2p": {"electrons_per_atom": 5.3, "centre_eV": -3.03, "lower_mark_eV": -5.8, "upper_mark_eV": -1.6}, "H 1s": {"electrons_per_atom": 0.3, "centre_eV": -5.72, "lower_mark_eV": -6.0, "upper_mark_eV": -5.1}, "I 5p": {"electrons_per_atom": 5.7, "centre_eV": -1.26, "lower_mark_eV": -2.5, "upper_mark_eV": -0.5}, "Br 4p": {"electrons_per_atom": 5.8, "centre_eV": -1.72, "lower_mark_eV": -2.5, "upper_mark_eV": -1.0}}, "shares_within_0.3_eV_of_the_valence_band_top_percent": {"I 5p": 91, "Ca 3d": 3, "O 2p": 3, "Br 4p": 2, "the rest": 1}, "shares_within_0.3_eV_of_the_conduction_band_bottom_percent": {"H 1s": 7, "Ca 3d": 5, "O 2p": 2, "I 5p": 1, "Br 4p": 1, "the rest": 85}, "shares_of_the_highest_filled_state_percent": {"I 5p": 91, "O 2p": 5, "Ca 3d": 2, "Br 4p": 1, "the rest": 1}, "shares_of_the_lowest_empty_state_percent": {"H 1s": 7, "Ca 3d": 4, "O 2p": 1, "the rest": 88}}, "ground_state": {"method": "r²SCAN", "program": "our DFT code", "energy_above_hull_meV_per_atom": 6, "magnetic_order": "none"}, "notes_on_the_results": {"notes": ["The rest of the states lies in shells that aren't named, such as most elements' outer s, or in no orbital, as between the atoms. At the conduction-band bottom it is so large that the named shells are a poor description. Most metals' empty p shells aren't projected on, so their neighbours' counts and shares take in part of that weight.", "The remaining notes are on the crystal's structure and ground state.", "The crystal's relaxation moved far from the starting structure."]}, "run_times": {"this_property": ["Our DFT code, r²SCAN single point with density of states, 2 runs (8 atoms, 196 k-points, 2,025-point k-mesh for the density of states): 53 to 55 s each on 16 vCPUs (Intel Xeon).", "Of these, the runs added for the analysis of the shells (methods run: r²SCAN) used 14 vCPU-minutes.", "Of these, the runs added for the analysis of the band edges (methods run: r²SCAN) used 15 vCPU-minutes.", "A calculation may also rest on runs that weren't added for it."]}}